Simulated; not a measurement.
{"formula": "V4O7F5", "space_group": "P1", "property": "magnetic ordering temperature, exchange couplings and magnons", "method": {"name": "r²SCAN+U (U = 1 eV on V) fit to collinear orders' energies, with a classical Monte Carlo", "program": "The DFT code and UppASD 6.0.2", "known_error": "On oxides and fluorides with a U it was mostly too low, and came within a quarter of the measured ordering temperature for 7 of 9 in our first test but only 1 of 11 in a second, where it gave 0.1 to 2 times the measured one, and it was far too high for a ferromagnetic iodide."}, "notes": ["The couplings are from the energies of collinear orders, with the relaxed crystal held. 14 runs were made, in cells of up to 32 atoms. The k-meshes have 30 to 36 points.", "The magnons are from linear spin-wave theory without anisotropy.", "The Curie–Weiss temperature is much rougher than an ordering temperature, and can have the wrong sign where couplings compete.", "A coupling's neighbours are the number of such pairs that an atom of its first site has, on average.", "With the same couplings, quantum spins S would have mean-field and Curie–Weiss temperatures (S + 1)/S times as large as these classical ones.", "With a U the couplings and magnons may still be too strong. Classical spins order too low, which can hide that in the temperature.", "An element's sites are numbered as they come in the structure.", "The remaining notes are on the crystal's structure and ground state.", "r²SCAN+U can choose the wrong magnetic order, or give one to a crystal that really has none.", "A U can give moments to a compound with one d electron that really has none, as it does the metal SrVO₃, and VO₂, whose ions really pair."], "caution": "The crystal's structure or ground state is in some doubt; see the notes after the results.", "structure": {"cell": {"a": 5.079, "b": 5.246, "c": 7.289, "alpha": 93.12, "beta": 90.36, "gamma": 90.22}, "sites": [["V", "1a", 0, 0, 0], ["V", "1a", 0.0077, 0.9885, 0.5118], ["V", "1a", 0.4973, 0.4892, 0.0225], ["V", "1a", 0.5709, 0.4863, 0.5179], ["O", "1a", 0.3317, 0.2329, 0.9554], ["O", "1a", 0.4446, 0.5233, 0.2411], ["O", "1a", 0.6259, 0.5128, 0.7363], ["O", "1a", 0.7475, 0.82, 0.0307], ["O", "1a", 0.7523, 0.2323, 0.4483], ["O", "1a", 0.8264, 0.7333, 0.4496], ["O", "1a", 0.9591, 0.0202, 0.735], ["F", "1a", 0.1313, 0.0226, 0.2479], ["F", "1a", 0.2453, 0.3274, 0.5328], ["F", "1a", 0.2484, 0.7254, 0.9413], ["F", "1a", 0.3337, 0.8272, 0.5324], ["F", "1a", 0.8326, 0.3308, 0.0443]], "relaxed_in": "r²SCAN+U (U = 1 eV on V)", "starting_structure": "a calculated one from the Materials Project"}, "values": {"neel_temperature_K": 2.1, "mean_field_temperature_K": 3.3, "curie_weiss_temperature_K": -1.1, "model_keeps_the_order": true, "magnon_bandwidth_meV": 2.0, "fastest_magnon_speed_km_per_s": 1.3, "slowest_magnon_speed_km_per_s": 0.36, "mean_spins_with_what_they_induce_μB": {"V1": 1.0}, "chief_couplings": [{"pair": "V1–V1", "distance_Å": 5.08, "neighbours": 2, "spins": "parallel", "J_meV": 0.05}, {"pair": "V1–V1", "distance_Å": 5.25, "neighbours": 2, "spins": "parallel", "J_meV": 0.05}, {"pair": "V1–V1", "distance_Å": 7.29, "neighbours": 2, "spins": "opposed", "J_meV": -0.29}, {"pair": "V1–V1", "distance_Å": 7.29, "neighbours": 2, "spins": "parallel", "J_meV": 0.04}, {"pair": "V1–V1", "distance_Å": 8.75, "neighbours": 2, "spins": "opposed", "J_meV": 0.01}]}, "ground_state": {"method": "r²SCAN+U", "program": "dft", "energy_above_hull_meV_per_atom": 17, "magnetic_order": "antiferromagnetic"}, "notes_on_the_results": {"notes": ["They are fitted to E = −Σ J e·e over pairs of unit vectors, so a positive J favours parallel spins. There are 6 couplings, out to 8.9 Å, which take in those of longer bonds. Of the couplings, 1 is too small to tell from none, and taken as none. The fit has no separate term for one bond within that reach, at 7.32 Å, so its coupling is either missing or taken in by others. The fit misses the energies by 0.01 meV per spin, where those energies span 0.78 meV per spin.", "All of one atom's couplings add up to: V1 +0.85 meV. In such a sum each counts as positive where it favours this order. In the model, parallel spins lie 0.57 meV per spin above this order, with the structure held.", "In the model this order is stable against every small turn, so no spiral, canting or other order lies lower.", "The remaining notes are on the crystal's structure and ground state.", "Another structure of this formula, one from the Materials Project in space group P1 too but with its atoms arranged differently, lies 6 meV per atom below the crystal."]}, "run_times": {"this_property": ["r²SCAN+U single point, 14 runs (32 atoms, spin-polarised): from 19 s to 29 s (both of those: 32 k-points) on 16 vCPUs (AMD EPYC), summing to 5.5 min.", "UppASD, classical Heisenberg Monte Carlo temperature scan with the model's ground state and spin waves (2 spins and 10 couplings per cell, supercells of some thousands of spins): 18 s on 16 vCPUs (AMD EPYC).", "Together these used 92 vCPU-minutes."]}}